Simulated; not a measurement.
{"formula": "SrCe2Se2F4", "space_group": "I4/mmm", "property": "magnetic ground state among collinear orders", "method": {"name": "r²SCAN", "program": "dft", "known_error": "On compounds of Ce, Yb and the actinides in our tests, it told rightly whether a magnet has a net moment or is an antiferromagnet in 29 of 41, and gave moments to 30 of 43 that have no magnetic order. Its competing phases and elements may have used any of our builds. Put on one zero, their energies agreed within 0.13 meV per atom in nine of ten, but about one magnetic run in fifty ended in another state."}, "notes": ["The moments are spins alone, and a site's is that within a sphere whose radius is about 0.4 of its atom's shortest bond.", "r²SCAN leaves the 4f electron of trivalent Ce at the Fermi level, which can make an insulator a metal. A partly filled 4f shell has several states in r²SCAN, and a calculation can end in one that is up to 0.1 eV per atom above the lowest.", "Beside the open 4f shell of trivalent Ce, Eu or Yb, the gap in r²SCAN usually opens at the 4f levels, and was 4 to 8 times too narrow in our tests on five oxides.", "The moment on Ce is the spin alone, without the orbital moment, which opposes the spin and is usually larger."], "caution": "Some of these results are doubtful; see the notes after them.", "structure": {"cell": {"a": 4.091, "c": 20.175}, "sites": [["Sr", "2a", 0, 0, 0], ["Ce", "4e", 0, 0, 0.3501], ["Se", "4e", 0, 0, 0.1969], ["F", "8g", 0, 0.5, 0.0706]], "relaxed_in": "r²SCAN", "starting_structure": "a calculated one, made by putting other elements into a structure from the Materials Project or the Crystallography Open Database and relaxing it with the learned potential PET-OMat"}, "values": {"magnetic_order": "antiferromagnetic", "kind_of_order_is_decided_in_this_method": false, "net_moment_μB_per_formula_unit": 0.0, "site_moments_μB": {"Ce": [0.97, -0.97]}, "list_of_orders_from_another_structure_or_filling": [{"order": "spins opposed in all of the Ce–Ce pairs at 4.08 Å, half at 4.97 Å, none at 5.77 Å and all at 6.06 Å", "energy_meV_per_magnetic_atom": -220}, {"order": "spins opposed in all of the Ce–Ce pairs at 4.08 Å, half at 4.97 Å, none at 5.77 Å and none at 6.06 Å", "energy_meV_per_magnetic_atom": -220}, {"order": "spins opposed in half of the Ce–Ce pairs at 4.08 Å, half at 4.97 Å, all at 5.77 Å and none at 6.06 Å", "energy_meV_per_magnetic_atom": -83}, {"order": "spins opposed in half of the Ce–Ce pairs at 4.08 Å, half at 4.97 Å, all at 5.77 Å and all at 6.06 Å", "energy_meV_per_magnetic_atom": -83}, {"order": "parallel spins", "energy_meV_per_magnetic_atom": 0}, {"order": "the ground state's order (spins opposed in none of the Ce–Ce pairs at 4.08 Å, all at 4.97 Å, none at 5.77 Å and all at 6.06 Å)", "energy_meV_per_magnetic_atom": 2.2}]}, "ground_state": {"method": "r²SCAN", "program": "dft", "energy_above_hull_meV_per_atom": 12}, "notes_on_the_results": {"notes": ["By their coarse meshes of k-points, the list's energies can be several meV off.", "The magnetic order is undecided, since the lowest states are too close to rank with confidence. One of them has a net moment of 2.0 μB per formula unit, and the values are for another. Spins are parallel out to 4.09 Å, and opposed in all of the Ce–Ce pairs at 4.97 Å and in none at 5.78 Å. The spins form alternating (001) layers, 4.0 to 6.0 Å apart. The pairs that Se bridges at over 140° are Ce–Se–Ce at 5.78 Å (144°), all parallel.", "This is the lowest state found from 13 collinear starts. The list's distances and energies, per Ce, are from rougher runs with fewer k-points, on the structure to which parallel spins first relaxed. With the two compared states relaxed and with the full k-points, this state lies 0.1 meV per Ce below parallel spins. The order that is lowest in the list ends 0.5 meV per Ce above this one. The gap depends on the order: in r²SCAN and on the same k-points, another state, with a net moment of 2.0 μB per formula unit, has a gap that is 0.10 eV narrower. The list leaves out further states, from 0.0 up. In the list, the states at 0 and +2.2 are metals.", "Parallel spins gain 221 meV per Ce on leaving the crystal's symmetry, under which the electrons share a degenerate level's orbitals equally. That comes from filling some of those orbitals rather than others, together with the distortion, and mostly from the filling if the atoms hardly move. The comparison of the orders allows for it.", "Spin–orbit coupling, which the search of orders leaves out, splits an f shell's levels by itself, so the real crystal may gain nothing by distorting.", "The list is from before parallel spins gained 221 meV per Ce, so its differences hold much of that gain, and aren't couplings of the spins."]}}